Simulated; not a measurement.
{"title": "Selective deposition: binding and first reactions of AlMe₂(OiPr) [isopropoxodimethylaluminium] on amorphous Al₂O₃ with 7.2 OH per nm²", "notation": "A star marks what is bound to the surface. Me is methyl and OiPr is isopropoxo.", "series": [{"series": "Selective deposition: AlMe₂(OiPr) [isopropoxodimethylaluminium] on each surface", "what_changes": "the surface"}, {"series": "Selective deposition: each precursor on amorphous Al₂O₃ with 7.2 OH per nm²", "what_changes": "the precursor"}], "method": {"slab": "The slab was cut from a glass that the learned potential PET-MAD-S 1.6 quenched from the melt, and that r²SCAN+rVV10 relaxed to zero stress. Its lower part is held, and carries three split water molecules. That potential placed the water, and annealed the slab, and r²SCAN+rVV10 then chose among several forms. For this record DFT relaxed all but the 52 held atoms of the slab's 111 (Al₃₆H₁₄O₆₁), in a periodic cell of 10.36 by 10.70 Å at 90° (1.11 nm²) that is 32.5 Å high.", "dft": "Plane-wave PAW DFT, with a cutoff of 540 eV (around which the plane waves fade out), the Γ point alone, Gaussian smearing of 0.01 eV and a dipole correction. Each gas is one molecule in a box, at the same cutoff. Structures were converged on r²SCAN+rVV10's own forces, to 0.03 eV/Å unless a doubt says otherwise, by our optimiser, in which a learned potential only chooses the next point. Each energy is then a single point with a search for lower electronic states, magnetic ones included. The values in HSE06-D3(BJ), optB88-vdW, rev-vdW-DF2 and ωB97M-V are such single points on r²SCAN+rVV10's structures, and not those methods' own minima or saddles.", "search_for_poses": "Poses of the whole molecule were proposed by the learned potential PET-MAD-S 1.6.0 and another learned potential, from 240 starts and by brief heating. DFT relaxed 7 of the lowest. The bound state is the lowest that stayed whole, of those and of the reactions' own starts, and a lower one may exist.", "search_for_reactions": "The sorts of reaction were chosen by rule, from the molecule's groups and the face's sites. Each was searched with the potential PET-MAD (PET-MAD-S 1.6, learned from r²SCAN without spin), with D3(BJ) added, from many docked starts at a few sites of each kind and from the lowest poses, by climbing from half-made bonds and by driving them. A second search with a learned potential proposed further paths. DFT followed the likeliest paths of the likeliest sorts, going by their tops and by how firmly their products are held. A product is its own path's, and a lower one may lie at another site. A saddle has a negative curvature in DFT, and was followed down on both sides. No barrier was searched for between the gas, the bound state and a path's own start, unless its outcome or doubts say so. A lower path, or another reaction altogether, may exist.", "warnings": "The optimiser's points go through the program's interface for dynamics, which can warn of a trajectory's energy whenever the search jumps to an unrelated structure. A real change of electronic state at a given structure shows against its single point, and is then listed as a doubt.", "states": "All of these are r²SCAN+rVV10's, unless a key names another method. An atom's number is its place in the cell, and a bonded neighbour is any atom within about 1.3 times the sum of the covalent radii, which at a saddle can be a mere contact. Energies count from the surface before the step, with any arriving gas far away. An imaginary wavenumber is from DFT's curvature along a direction that the optimiser's model gave, so its size is a lower limit. A slab's gap and edges are those of the whole thin slab at its k-points, surface states and underside included, so they aren't the material's own. Where a molecule has no bound empty level, its LUMO is a state of its box. The dipole is the whole cell's, and is positive where its positive end is on top. Positions are those of the molecule and the atoms that hold it, with the vacuum along +z."}, "known_errors": ["This method's transition states missed our check against measurements: r²SCAN+rVV10 put 18 of 19, mostly of small molecules on silicon and metals, lower against the gas than experiments do, and was off by 0.38 eV on average (76% of their mean size, or 3.7 decades in a rate at 250 °C), and rev-vdW-DF2 by 0.30 eV (59%). A second check judged r²SCAN+rVV10's mean errors by pass marks that we fixed beforehand. Its measurements are mostly of small molecules, and its desorptions mostly of weakly bound ones, near 200 K. The 55 free-energy barriers to desorption from metals were 22% off, mostly too high, which passes, but is no better than guessing one value for all (rev-vdW-DF2 was 30% off, mostly too low, and misses). Without Au and Ag r²SCAN+rVV10's error is 32%, which would miss. The 31 on bare oxides and graphite were 18% off, which passes (rev-vdW-DF2 was 29% off, and misses). The 20 prefactors of desorption were 1.5 decades off, mostly too high, which only just passes, but is no better than guessing one value for all. The 16 free-energy barriers to a first reaction on metals were 26% off, mostly too low, which misses (rev-vdW-DF2 was 26% off, mostly too low, and misses). The 14 free-energy barriers to a layer's decomposition on metals were 51% off, mostly too high, which misses, and is no better than guessing one value for all (rev-vdW-DF2 was 50% off, and misses). The worst was four times too high, in a perfect layer that left its fragments no free site, and 3 more layers gave no value. The 10 chances that a precursor reacts at a collision were 4.2 decades off, too high in 8, which misses, and is no better than guessing one value for all (rev-vdW-DF2 was 4.0 decades off, too high in 8, and misses). About half of those references are our estimates from the dose that saturates a face, whereas the calculation is for its best site. The 12 chances that H₂ or CH₄ reacts at a collision with a metal were 1.6 decades off, too high in 12, which passes (rev-vdW-DF2 was 1.0 decades off, too high in 10, and passes). The 43 full layers' densities were 27% off, which misses. On metals the outcome was right for 42 of 43 molecules that react on heating, and 18 of 27 that leave whole, which misses. Another 5 of its slowest cases hadn't ended. No rate was checked for a precursor of Mo, Ru or Hf, on a native oxide, or for any precursor on a layer.", "In r²SCAN+rVV10, 39 bound states moved by 0.02 eV on average (1% of the binding), and by 0.2 eV at most. The tops of 34 fastest reactions moved by 0.11 eV (11% of the barrier): four were lower by 0.1 to 0.5 eV, and three were higher, the worst by 0.8 and 1.2 eV. Once a slower reaction's top fell by 0.5 eV, which made it the fastest. Both searches share their potentials and their rules for sites, so they can miss the same path.", "Outside the rates, energies are electronic ones, extrapolated to no smearing, with no zero-point, thermal or entropy terms and no spin–orbit coupling. They hold for this slab and coverage, and the slab's size wasn't varied for this case.", "The face is one ideal slab, without steps, defects or impurities other than any that its description names, and it carries one such molecule in each cell.", "These are calculated steps on ideal slabs, and no forecast of whether or where a film grows, even where the methods agree. A rule that we built on such steps called 22 of 50 published cases of selective deposition rightly (44%), where always saying “no selectivity” gets 25.", "The Al₂O₃ slab isn't in its lowest form. The values here count from the slab as it was prepared, unless they say otherwise."], "doubts": ["This is one patch of 1.1 nm² of one glass, whose sites differ from each other and from other patches'.", "Some of these results are doubtful; see the notes after them."], "binding": {"value": {"quantity": "adsorption energy, which is negative where it binds. With its sign turned it's the barrier to desorption, if none lies in the way of adsorption", "eV": {"r²SCAN+rVV10": -2.67, "HSE06-D3(BJ)": -2.67, "optB88-vdW": -2.59, "rev-vdW-DF2": -2.31, "ωB97M-V": -2.74}, "agreement": "The slab's 5 methods with dispersion agree on the sign, and span 0.43 eV, or 16% of r²SCAN+rVV10's value."}, "relaxed_poses_above_the_lowest_in_r²SCAN+rVV10_eV": "0.00, 0.00, 0.08, 0.09, 0.10 (it reacted), 0.31, 0.38. These are the relaxations' own energies, before any search for a lower magnetic state.", "held_by": "1 bond between its O and the face's Al and 1 bond between its Al and the face's O", "shortest_distances_Å": {"its O to the face's Al": 1.88, "its Al to the face's O": 1.89}, "its_most_stretched_bond": "Al–O, by 11%", "states": {"the surface alone": {"bonded_neighbours_Å": {"Al89": "O90 1.82, O81 1.85, O71 1.85, O56 1.88, O78 1.93", "O106": "H107 0.96, Al75 1.71"}, "bader_charges_e": {"Al89": 2.59, "O106": -1.44}, "gap_eV": {"r²SCAN+rVV10": 4.59, "HSE06-D3(BJ)": 5.68}, "band_edges_from_the_vacuum_eV": {"r²SCAN+rVV10": {"highest_filled": -6.72, "lowest_empty": -2.14}, "HSE06-D3(BJ)": {"highest_filled": -7.6, "lowest_empty": -1.92}}, "dipole_e_Å": -0.24}, "the free molecule": {"bonded_neighbours_Å": {"Al112": "O124 1.70, C113 1.94, C117 1.95", "O124": "C122 1.42, Al112 1.70"}, "bader_charges_e": {"Al112": 2.4, "O124": -1.43}, "homo_lumo_gap_eV": {"r²SCAN+rVV10": 5.97, "HSE06-D3(BJ)": 6.39}}, "the bound molecule": {"bonded_neighbours_Å": {"Al89": "O90 1.79, O71 1.87, O124 1.88, O81 1.91, O78 1.97", "O106": "H107 0.96, Al75 1.82, Al112 1.89", "Al112": "O124 1.89, O106 1.89, C113 1.96, C117 1.98", "O124": "C122 1.45, Al89 1.88, Al112 1.89"}, "bader_charges_e": {"Al89": 2.6, "O106": -1.48, "Al112": 2.47, "O124": -1.45, "sum over the atoms from the gas": 0.01}, "gap_eV": {"r²SCAN+rVV10": 3.87, "HSE06-D3(BJ)": 4.71}, "dipole_e_Å": -0.18}}, "vibrations": {"method": "r²SCAN+rVV10, harmonic, with imaginary wavenumbers written as negative", "moving_atoms": "C5H15AlO4", "zero_point_energy_less_the_reactants_eV": 0.14, "wavenumbers_per_cm": [3832, 3111, 3102, 3094, 3088, 3081, 3065, 3064, 3053, 3042, 3024, 3005, 2990, 2980, 2822, 1500, 1490, 1480, 1467, 1462, 1450, 1443, 1441, 1407, 1399, 1387, 1365, 1332, 1220, 1200, 1194, 1155, 1136, 967, 956, 937, 935, 927, 840, 727, 710, 697, 685, 645, 623, 618, 592, 570, 560, 498, 493, 457, 453, 440, 430, 403, 380, 295, 282, 271, 264, 239, 227, 207, 206, 190, 172, 152, 147, 122, 104, 84, 79, 46, 38]}, "positions_Å": "O71 8.91 6.85 15.92; Al75 9.09 2.50 15.60; O78 6.47 7.12 14.92; O81 5.99 4.68 14.96; Al89 7.54 5.61 15.59; O90 8.64 4.21 15.36; O106 9.62 2.84 17.30; H107 9.68 2.10 17.92; Al112 8.97 4.40 18.15; C113 10.48 5.63 18.23; H114 10.21 6.65 18.51; H115 10.98 5.70 17.25; H116 11.22 5.28 18.96; C117 8.38 3.56 19.85; H118 9.16 2.88 20.22; H119 7.46 2.96 19.76; H120 8.21 4.27 20.67; C121 5.02 5.24 17.97; C122 6.42 5.68 18.35; C123 6.54 7.19 18.45; O124 7.40 5.16 17.41; H125 4.34 5.47 18.79; H126 4.98 4.17 17.77; H127 4.66 5.77 17.08; H128 6.67 5.24 19.31; H129 7.56 7.47 18.74; H130 6.30 7.66 17.49; H131 5.85 7.57 19.20"}, "reactions": [{"sort": "exchange of its OiPr with the face's O–H", "equation": "O–H* + AlMe₂(OiPr) → O–AlMe₂* + iPrOH", "reacting_bonds": {"where_the_path's_search_began": "at an OH bonded to one Al, with the proton of a neighbour, an OH bonded to two Al", "bonds_to_form": ["H111–O124", "Al112–O109"], "bonds_to_break": ["O85–H111"], "pairs_that_the_search_drew_together": ["H110–O85"], "bonds_free_to_break_or_stay": ["Al112–O124", "O109–H110"]}, "outcome": "One saddle was found on the path.", "doubts": ["Some of these results are doubtful; see the notes after them."], "values": [{"quantity": "barrier, from the bound molecule to the highest saddle", "eV": {"r²SCAN+rVV10": 0.25, "HSE06-D3(BJ)": 0.25, "optB88-vdW": 0.18, "rev-vdW-DF2": 0.15, "ωB97M-V": 0.41}, "agreement": "The slab's 5 methods with dispersion span 0.26 eV, or 104% of r²SCAN+rVV10's value."}, {"quantity": "energy of the highest saddle, from the reactants apart", "eV": {"r²SCAN+rVV10": -2.41, "HSE06-D3(BJ)": -2.41, "optB88-vdW": -2.41, "rev-vdW-DF2": -2.15, "ωB97M-V": -2.33}, "agreement": "The slab's 5 methods with dispersion agree on the sign, and span 0.26 eV, or 11% of r²SCAN+rVV10's value."}, {"quantity": "reaction energy with all the products on the surface, from the reactants apart", "eV": {"r²SCAN+rVV10": -2.42, "HSE06-D3(BJ)": -2.41, "optB88-vdW": -2.42, "rev-vdW-DF2": -2.16, "ωB97M-V": -2.36}, "agreement": "The slab's 5 methods with dispersion agree on the sign, and span 0.26 eV, or 11% of r²SCAN+rVV10's value."}, {"quantity": "reaction energy with the by-product in the gas, from the reactants apart", "eV": {"r²SCAN+rVV10": -1.79, "HSE06-D3(BJ)": -1.85, "optB88-vdW": -1.71, "rev-vdW-DF2": -1.56, "ωB97M-V": -1.8}, "agreement": "The slab's 5 methods with dispersion agree on the sign, and span 0.29 eV, or 16% of r²SCAN+rVV10's value."}, {"quantity": "desorption energy of the by-product, which includes the surface's relaxation afterwards, with no barrier searched for", "eV": {"r²SCAN+rVV10": 0.62, "HSE06-D3(BJ)": 0.56, "optB88-vdW": 0.71, "rev-vdW-DF2": 0.61, "ωB97M-V": 0.56}, "agreement": "The slab's 5 methods with dispersion agree on the sign, and span 0.15 eV, or 24% of r²SCAN+rVV10's value."}], "states": [{"state": "the path's start", "is": "a minimum", "energy_eV": -2.43, "lengths_Å": {"H111–O124": 1.42, "Al112–O109": 1.85, "O85–H111": 1.07, "H110–O85": 3.36, "Al112–O124": 1.79, "O109–H110": 0.96}, "bonded_neighbours_Å": {"O85": "H111 1.07, Al83 1.83, Al73 1.88", "O109": "H110 0.96, Al112 1.85, Al73 1.88", "H110": "O109 0.96", "H111": "O85 1.07", "Al112": "O124 1.79, O109 1.85, C117 1.96, C113 1.98", "O124": "C122 1.43, Al112 1.79"}, "bader_charges_e": {"O85": -1.58, "O109": -1.47, "H110": 0.6, "H111": 0.65, "Al112": 2.47, "O124": -1.38, "sum over the atoms from the gas": 0.09}, "gap_eV": {"r²SCAN+rVV10": 3.81, "HSE06-D3(BJ)": 4.67}, "dipole_e_Å": -0.31, "other_bonds_since_the_reactants": "O74–Al83 parted"}, {"state": "the saddle", "is": "a saddle", "energy_eV": -2.41, "lengths_Å": {"H111–O124": 1.18, "Al112–O109": 1.83, "O85–H111": 1.25, "H110–O85": 3.36, "Al112–O124": 1.82, "O109–H110": 0.96}, "angles_deg": {"O85–H111–O124": 172, "Al112–O124–H111": 109, "O124–Al112–O109": 92, "H110–O109–Al112": 117}, "imaginary_wavenumber_per_cm": 278, "bonded_neighbours_Å": {"O85": "H111 1.25, Al83 1.79, Al73 1.84", "O109": "H110 0.96, Al112 1.83, Al73 1.91", "H110": "O109 0.96", "H111": "O124 1.18, O85 1.25", "Al112": "O124 1.82, O109 1.83, C117 1.95, C113 1.98", "O124": "H111 1.18, C122 1.45, Al112 1.82"}, "bader_charges_e": {"O85": -1.61, "O109": -1.48, "H110": 0.6, "H111": 0.64, "Al112": 2.47, "O124": -1.35}, "gap_eV": {"r²SCAN+rVV10": 4.21, "HSE06-D3(BJ)": 5.08}, "dipole_e_Å": -0.12, "other_bonds_since_the_reactants": "O74–Al83 parted"}, {"state": "the path's end", "is": "a minimum", "energy_eV": -2.42, "lengths_Å": {"H111–O124": 1.09, "Al112–O109": 1.82, "O85–H111": 1.39, "H110–O85": 3.36, "Al112–O124": 1.84, "O109–H110": 0.96}, "bonded_neighbours_Å": {"O85": "Al83 1.77, Al73 1.82", "O109": "H110 0.96, Al112 1.82, Al73 1.93", "H110": "O109 0.96", "H111": "O124 1.09", "Al112": "O109 1.82, O124 1.84, C117 1.95, C113 1.97", "O124": "H111 1.09, C122 1.46, Al112 1.84"}, "bader_charges_e": {"O85": -1.63, "O109": -1.48, "H110": 0.6, "H111": 0.65, "Al112": 2.47, "O124": -1.34}, "gap_eV": {"r²SCAN+rVV10": 4.43, "HSE06-D3(BJ)": 5.3}, "dipole_e_Å": 0.0, "other_bonds_since_the_reactants": "O74–Al83 parted"}, {"state": "the surface after the step", "is": "a minimum", "lengths_Å": {"Al112–O109": 1.81, "H110–O85": 3.33, "O109–H110": 0.96}, "bonded_neighbours_Å": {"O85": "Al83 1.80, Al112 1.84, Al73 1.87", "O109": "H110 0.96, Al112 1.81, Al73 1.90", "H110": "O109 0.96", "Al112": "O109 1.81, O85 1.84, C113 1.96, C117 1.96"}, "bader_charges_e": {"O85": -1.73, "O109": -1.48, "H110": 0.61, "Al112": 2.47}, "gap_eV": {"r²SCAN+rVV10": 4.35, "HSE06-D3(BJ)": 5.19}, "band_edges_from_the_vacuum_eV": {"r²SCAN+rVV10": {"highest_filled": -6.34, "lowest_empty": -1.99}, "HSE06-D3(BJ)": {"highest_filled": -6.95, "lowest_empty": -1.76}}, "dipole_e_Å": -0.13, "other_bonds_since_the_reactants": "O85–Al112 formed, and O74–Al83 parted"}, {"state": "the leaving gas", "is": "a molecule of C₃H₈O", "lengths_Å": {"H111–O124": 0.96}, "bonded_neighbours_Å": {"H111": "O124 0.96", "O124": "H111 0.96, C122 1.43"}, "bader_charges_e": {"H111": 0.55, "O124": -1.11}, "homo_lumo_gap_eV": {"r²SCAN+rVV10": 6.31, "HSE06-D3(BJ)": 6.9}}], "positions_Å": {"the saddle": "Al73 2.83 8.35 14.93; Al83 4.99 10.82 14.25; O85 3.59 10.02 15.03; O109 3.14 8.22 16.81; H110 3.41 7.32 17.02; H111 3.42 10.50 16.16; Al112 2.73 9.31 18.22; C113 0.76 9.31 18.35; H114 0.37 10.00 17.58; H115 0.39 9.67 19.31; H116 0.30 8.32 18.20; C117 3.85 8.85 19.75; H118 3.66 9.47 20.63; H119 4.92 8.95 19.52; H120 3.70 7.81 20.07; C121 4.41 12.86 17.74; C122 3.05 12.19 17.63; C123 2.27 12.30 18.92; O124 3.25 10.79 17.30; H125 4.28 13.92 18.00; H126 4.93 12.82 16.79; H127 5.00 12.38 18.53; H128 2.48 12.64 16.82; H129 1.26 11.91 18.81; H130 2.79 11.79 19.73; H131 2.18 13.35 19.20", "the surface after the step": "Al73 2.81 8.31 14.91; Al83 5.05 10.82 14.24; O85 3.73 9.94 15.10; O109 3.03 8.43 16.80; H110 2.60 7.83 17.41; Al112 3.50 10.18 16.90; C113 1.95 11.33 17.22; H114 1.06 11.01 16.66; H115 2.17 12.36 16.91; H116 1.68 11.37 18.28; C117 5.11 10.52 17.96; H118 5.31 11.59 18.08; H119 6.02 10.03 17.59; H120 4.96 10.15 18.98"}, "notes_on_the_results": {"doubts": ["A neighbouring proton served, and at the path's end its group hasn't got the reacting group's own in return.", "Its top has no imaginary vibration among the atoms that were moved, so it's very flat, or needs more of the face to move."]}}, {"sort": "a reaction in which the face's O–H bond parts", "equation": "AlMe₂(OiPr) → AlC₅H₁₃O(H)*, with what it took from the face in brackets", "reacting_bonds": {"where_the_path's_search_began": "as in a pose that reacted while it was relaxed", "bonds_to_form": ["O124–H108"], "bonds_to_break": ["O79–H108"]}, "outcome": "No barrier was found along this path. DFT followed it downhill to the reacted state. It starts 0.16 eV below the reactants apart, with the gas's nearest atom 2.8 Å from one of the surface's.", "values": [{"quantity": "reaction energy with all the products on the surface, from the reactants apart", "eV": {"r²SCAN+rVV10": -2.57, "HSE06-D3(BJ)": -2.66, "optB88-vdW": -2.51, "rev-vdW-DF2": -2.24, "ωB97M-V": -2.56}, "agreement": "The slab's 5 methods with dispersion agree on the sign, and span 0.42 eV, or 16% of r²SCAN+rVV10's value."}], "states": [{"state": "the path's end", "is": "a minimum", "energy_eV": -2.57, "lengths_Å": {"O124–H108": 1.09, "O79–H108": 3.28}, "bonded_neighbours_Å": {"O79": "Al54 1.74, Al63 1.77, Al75 1.87", "H108": "O124 1.09", "O124": "H108 1.09, C122 1.45, Al112 1.86"}, "bader_charges_e": {"O79": -1.72, "H108": 0.66, "O124": -1.34, "sum over the atoms from the gas": 0.15}, "gap_eV": {"r²SCAN+rVV10": 4.3, "HSE06-D3(BJ)": 5.17}, "dipole_e_Å": -0.07, "other_bonds_since_the_reactants": "O106–Al112 formed"}]}, {"sort": "exchange of its Me with the face's O–H", "equation": "O–H* + AlMe₂(OiPr) → O–AlMe(OiPr)* + CH₄", "reacting_bonds": {"where_the_path's_search_began": "at an OH bonded to two Al, with the proton of a neighbour, an OH bonded to one Al", "bonds_to_form": ["H104–C113", "Al112–O71"], "bonds_to_break": ["O103–H104", "Al112–C113"], "pairs_that_the_search_drew_together": ["H102–O103"], "bonds_free_to_break_or_stay": ["O71–H102"]}, "outcome": "One saddle was found on the path. At the path's start a proton had already moved. Driven back in DFT, that crossed a saddle at about -2.32 eV in r²SCAN+rVV10, which isn't clearly above the rest of the path.", "values": [{"quantity": "barrier, from the bound molecule to the highest saddle", "eV": {"r²SCAN+rVV10": 0.77, "HSE06-D3(BJ)": 0.78, "optB88-vdW": 0.77, "rev-vdW-DF2": 0.71, "ωB97M-V": 1.0}, "agreement": "The slab's 5 methods with dispersion span 0.29 eV, or 38% of r²SCAN+rVV10's value."}, {"quantity": "energy of the highest saddle, from the reactants apart", "eV": {"r²SCAN+rVV10": -1.9, "HSE06-D3(BJ)": -1.89, "optB88-vdW": -1.82, "rev-vdW-DF2": -1.6, "ωB97M-V": -1.73}, "agreement": "The slab's 5 methods with dispersion agree on the sign, and span 0.30 eV, or 16% of r²SCAN+rVV10's value."}, {"quantity": "reaction energy with all the products on the surface, from the reactants apart", "eV": {"r²SCAN+rVV10": -3.39, "HSE06-D3(BJ)": -3.39, "optB88-vdW": -3.34, "rev-vdW-DF2": -3.09, "ωB97M-V": -3.4}, "agreement": "The slab's 5 methods with dispersion agree on the sign, and span 0.31 eV, or 9% of r²SCAN+rVV10's value."}, {"quantity": "reaction energy with the by-product in the gas, from the reactants apart", "eV": {"r²SCAN+rVV10": -3.25, "HSE06-D3(BJ)": -3.25, "optB88-vdW": -3.18, "rev-vdW-DF2": -2.98, "ωB97M-V": -3.25}, "agreement": "The slab's 5 methods with dispersion agree on the sign, and span 0.27 eV, or 8% of r²SCAN+rVV10's value."}, {"quantity": "desorption energy of the by-product, which includes the surface's relaxation afterwards, with no barrier searched for", "eV": {"r²SCAN+rVV10": 0.13, "HSE06-D3(BJ)": 0.14, "optB88-vdW": 0.17, "rev-vdW-DF2": 0.11, "ωB97M-V": 0.14}, "agreement": "The slab's 5 methods with dispersion agree on the sign, and span 0.06 eV, or 46% of r²SCAN+rVV10's value."}], "states": [{"state": "the saddle", "is": "a saddle", "energy_eV": -1.9, "lengths_Å": {"H104–C113": 1.4, "Al112–O71": 1.77, "O103–H104": 1.21, "Al112–C113": 2.12, "H102–O103": 0.98, "O71–H102": 1.84}, "angles_deg": {"O103–H104–C113": 171, "Al112–C113–H104": 73, "C113–Al112–O71": 117, "H102–O71–Al112": 91}, "imaginary_wavenumber_per_cm": 849, "bonded_neighbours_Å": {"O71": "Al112 1.77, Al88 1.82, Al89 1.93", "H102": "O103 0.98", "O103": "H102 0.98, H104 1.21, Al84 1.78", "H104": "O103 1.21, C113 1.40", "Al112": "O71 1.77, O124 1.79, C117 1.94, C113 2.12", "C113": "H115 1.09, H116 1.09, H114 1.10, H104 1.40, Al112 2.12"}, "bader_charges_e": {"O71": -1.7, "H102": 0.62, "O103": -1.38, "H104": 0.49, "Al112": 2.48, "C113": -0.66}, "gap_eV": {"r²SCAN+rVV10": 4.6, "HSE06-D3(BJ)": 5.66}, "dipole_e_Å": 0.02, "other_bonds_since_the_reactants": "Al89–O124 formed"}, {"state": "the path's end", "is": "a minimum", "energy_eV": -3.39, "lengths_Å": {"H104–C113": 1.09, "Al112–O71": 1.85, "O103–H104": 2.76, "Al112–C113": 4.16, "H102–O103": 0.96, "O71–H102": 2.15}, "bonded_neighbours_Å": {"O71": "Al88 1.79, Al89 1.84, Al112 1.85", "H102": "O103 0.96", "O103": "H102 0.96, Al84 1.70", "H104": "C113 1.09", "Al112": "O71 1.85, O124 1.88, O106 2.00, O90 2.02, C117 1.96", "C113": "H104 1.09, H115 1.09, H114 1.09, H116 1.09"}, "bader_charges_e": {"O71": -1.7, "H102": 0.61, "O103": -1.47, "H104": 0.02, "Al112": 2.52, "C113": 0.0}, "gap_eV": {"r²SCAN+rVV10": 4.45, "HSE06-D3(BJ)": 5.34}, "dipole_e_Å": -0.22, "other_bonds_since_the_reactants": "Al89–O124, O90–Al112 and O106–Al112 formed"}, {"state": "the surface after the step", "is": "a minimum", "lengths_Å": {"Al112–O71": 1.85, "H102–O103": 0.96, "O71–H102": 2.13}, "bonded_neighbours_Å": {"O71": "Al88 1.79, Al89 1.84, Al112 1.85", "H102": "O103 0.96", "O103": "H102 0.96, Al84 1.70", "Al112": "O71 1.85, O124 1.87, O106 1.99, O90 2.03, C117 1.96"}, "bader_charges_e": {"O71": -1.7, "H102": 0.61, "O103": -1.47, "Al112": 2.52}, "gap_eV": {"r²SCAN+rVV10": 4.46, "HSE06-D3(BJ)": 5.35}, "band_edges_from_the_vacuum_eV": {"r²SCAN+rVV10": {"highest_filled": -6.51, "lowest_empty": -2.04}, "HSE06-D3(BJ)": {"highest_filled": -7.17, "lowest_empty": -1.82}}, "dipole_e_Å": -0.18, "other_bonds_since_the_reactants": "Al89–O124, O90–Al112 and O106–Al112 formed"}]}], "other_sorts_that_were_searched": [{"sort": "scission of its Al–Me bond", "equation": "AlMe₂(OiPr) → AlMe(OiPr)* + Me*", "outcome": "The potential ranked it behind those above, so DFT didn't follow it."}], "rates": {"about": "Rates are by transition-state theory, from each named method's energies on r²SCAN+rVV10's structures, with a value for each temperature. The spread is the range of the methods' logarithms. rev-vdW-DF2 and optB88-vdW are close kin, so their agreement shows little. Gases are ideal, with their translation, rigid rotation, symmetry number and spin. Calculated vibrations are r²SCAN+rVV10's harmonic ones, of the whole molecule and of the surface's light atoms that it engages. A small imaginary one counts as real, and any under 50 cm⁻¹ is raised to that. Estimated vibrations come from a rule of ours, which turns a gas's rigid motions into soft vibrations and is fitted to calculated ones, so their prefactors are only typical ones. On 919 calculated states, most of them outside that fit, it misses the free energy's thermal part by 12% on average (about 13-fold in a rate at 280 °C), and by far more with bulky ligands, so it's shifted to match a like calculated state where there is one. Every site is taken to cover 0.2 nm², to match the calculated one, to ignore its neighbours and to trap each molecule that strikes it while it's empty. Desorption follows from that by detailed balance. “At once” marks a constant over kT/h, about 10¹³ s⁻¹, where this theory fails and no spread is given. A reaction's rate is how fast an unreacted site is converted for good, if that were its only reaction. A product can fall back until its by-product leaves, or until a further step uses it up, which is assumed to take a second. Only the time that a site spends unreacted is counted, so a rate can exceed that step's. The rate includes the wait for a molecule, so it can't exceed the collisions, and methods that all reach that limit may still differ on the barrier. Tunnelling, other conformers and a weakly bound molecule's free gliding are left out, so the spread isn't the whole error. These are single steps on an ideal face, and not rates of growth.", "celsius": [150, 250, 350, 450], "gas_pressure_Pa": 10, "log10_collisions_with_a_site_per_second": [4.4, 4.3, 4.3, 4.3], "the_whole_molecule": {"vibrations": "calculated", "entropy_of_adsorption_J_per_mol_K_at_250_C_and_1_bar": -251, "desorption": {"log10_prefactor_per_second_at_250_C": 21.2, "arrhenius_activation_energy_eV_at_250_C": {"r²SCAN+rVV10": 2.52, "rev-vdW-DF2": 2.15, "optB88-vdW": 2.43, "HSE06-D3(BJ)": 2.51, "ωB97M-V": 2.58}, "log10_rate_constant_per_second": {"r²SCAN+rVV10": [-8.7, -3.0, 0.9, 3.7], "rev-vdW-DF2": [-4.4, 0.5, 3.8, 6.2], "optB88-vdW": [-7.8, -2.2, 1.5, 4.2], "HSE06-D3(BJ)": [-8.7, -3.0, 0.9, 3.7], "ωB97M-V": [-9.6, -3.7, 0.3, 3.2], "spread": [5.2, 4.2, 3.5, 3.0]}}, "log10_share_of_sites_taken_if_it_did_not_react": {"r²SCAN+rVV10": [0.0, 0.0, 0.0, -0.1], "rev-vdW-DF2": [0.0, 0.0, -0.1, -1.9], "optB88-vdW": [0.0, 0.0, 0.0, -0.3], "HSE06-D3(BJ)": [0.0, 0.0, 0.0, -0.1], "ωB97M-V": [0.0, 0.0, 0.0, 0.0], "spread": [0.0, 0.0, 0.1, 1.9]}}, "reactions": [{"equation": "O–H* + AlMe₂(OiPr) → O–AlMe₂* + iPrOH", "vibrations": "calculated and estimated", "over_its_transition_state_from_the_bound_molecule": {"log10_prefactor_per_second_at_250_C": 13.7, "arrhenius_activation_energy_eV_at_250_C": {"r²SCAN+rVV10": 0.25, "rev-vdW-DF2": 0.15, "optB88-vdW": 0.18, "HSE06-D3(BJ)": 0.25, "ωB97M-V": 0.41}, "log10_rate_constant_per_second": {"r²SCAN+rVV10": [10.7, 11.3, 11.7, 12.0], "rev-vdW-DF2": [11.9, 12.2, 12.5, 12.7], "optB88-vdW": [11.6, 12.0, 12.3, 12.5], "HSE06-D3(BJ)": [10.7, 11.3, 11.7, 11.9], "ωB97M-V": [8.9, 9.8, 10.4, 10.9], "spread": [3.0, 2.4, 2.1, 1.8]}}, "log10_reverse_rate_constant_per_second": {"r²SCAN+rVV10": [12.6, 12.7, 12.7, 12.8], "rev-vdW-DF2": [12.5, 12.6, 12.7, 12.8], "optB88-vdW": [12.5, 12.6, 12.7, 12.7], "HSE06-D3(BJ)": [12.6, 12.7, 12.8, 12.8], "ωB97M-V": [12.3, 12.4, 12.5, 12.6], "spread": [0.3, 0.3, 0.3, 0.2]}, "desorption_of_its_by_product": {"log10_rate_constant_per_second": {"r²SCAN+rVV10": [12.0, "at once", "at once", "at once"], "rev-vdW-DF2": [12.2, "at once", "at once", "at once"], "optB88-vdW": [10.9, 12.3, "at once", "at once"], "HSE06-D3(BJ)": [12.8, "at once", "at once", "at once"], "ωB97M-V": [12.8, "at once", "at once", "at once"], "spread": [1.9, null, null, null]}}, "log10_chance_that_a_colliding_molecule_reacts_before_it_leaves": {"r²SCAN+rVV10": [0.0, 0.0, 0.0, 0.0], "rev-vdW-DF2": [0.0, 0.0, 0.0, 0.0], "optB88-vdW": [0.0, 0.0, 0.0, 0.0], "HSE06-D3(BJ)": [0.0, 0.0, 0.0, 0.0], "ωB97M-V": [0.0, 0.0, 0.0, 0.0], "spread": [0.0, 0.0, 0.0, 0.0]}, "log10_rate_per_site_per_second_if_it_were_the_only_reaction": {"r²SCAN+rVV10": [4.4, 4.3, 4.3, 4.3], "rev-vdW-DF2": [4.4, 4.3, 4.3, 4.3], "optB88-vdW": [4.4, 4.3, 4.3, 4.3], "HSE06-D3(BJ)": [4.4, 4.3, 4.3, 4.3], "ωB97M-V": [4.4, 4.3, 4.3, 4.3], "spread": [0.0, 0.0, 0.0, 0.0]}}, {"equation": "AlMe₂(OiPr) → AlC₅H₁₃O(H)*, with what it took from the face in brackets", "note": "No barrier was found on the path to its product. By r²SCAN+rVV10 at 150 °C its product mostly falls back, so its rate rests on the assumed further step, and would be higher if that is quicker.", "vibrations": "calculated", "log10_rate_per_site_per_second_if_it_were_the_only_reaction": {"r²SCAN+rVV10": [-0.1, 0.0, 0.1, 0.1], "rev-vdW-DF2": [0.2, 0.3, 0.2, -1.5], "optB88-vdW": [0.2, 0.3, 0.3, 0.1], "HSE06-D3(BJ)": [1.0, 0.9, 0.9, 0.7], "ωB97M-V": [-1.0, -0.7, -0.5, -0.4], "spread": [2.0, 1.6, 1.4, 2.2]}}, {"equation": "O–H* + AlMe₂(OiPr) → O–AlMe(OiPr)* + CH₄", "vibrations": "calculated and estimated", "over_its_transition_state_from_the_bound_molecule": {"log10_prefactor_per_second_at_250_C": 13.7, "log10_rate_constant_per_second": {"r²SCAN+rVV10": [4.6, 6.3, 7.5, 8.4], "rev-vdW-DF2": [5.3, 6.9, 8.0, 8.8], "optB88-vdW": [4.6, 6.3, 7.5, 8.4], "HSE06-D3(BJ)": [4.4, 6.2, 7.4, 8.3], "ωB97M-V": [1.8, 4.1, 5.6, 6.7], "spread": [3.5, 2.8, 2.4, 2.1]}}, "log10_rate_per_site_per_second_if_it_were_the_only_reaction": {"r²SCAN+rVV10": [4.2, 4.3, 4.3, 4.3], "rev-vdW-DF2": [4.3, 4.3, 4.3, 4.3], "optB88-vdW": [4.2, 4.3, 4.3, 4.3], "HSE06-D3(BJ)": [4.1, 4.3, 4.3, 4.3], "ωB97M-V": [1.8, 3.9, 4.3, 4.3], "spread": [2.5, 0.4, 0.0, 0.0]}}]}, "notes_on_the_results": {"doubts": ["One of the face's protons moved to, or well towards, another atom under the bound molecule. The binding includes that, and no barrier to it was searched for."]}, "run_times": ["placing of the adsorbate's starts, by geometry alone: 4 s on 4 vCPUs (Intel Xeon).", "relaxations with a learned potential, and not DFT, 2 runs (131 atoms): 1 to 63 s each on one shared H100.", "anneals by molecular dynamics, and relaxations with a learned potential, and not DFT, 4 runs (119 to 131 atoms): 37 to 81 s each on one shared H100.", "search for poses with the learned potential PET-MAD-S 1.6.0 and D3 (131 atoms): 1,465 s on 16 vCPUs (AMD EPYC).", "r²SCAN+rVV10 relaxation, with the learned potential PET-MAD choosing the steps, 17 runs (111 to 131 atoms): 35 to 289 s each on 16 vCPUs (AMD EPYC, Intel Xeon).", "r²SCAN+rVV10 single point, with a search for lower electronic states, 20 runs (111 to 131 atoms): 40 to 574 s each on 16 vCPUs (AMD EPYC, Intel Xeon).", "r²SCAN+rVV10 relaxation of a molecule in the DFT code, with the learned potential PET-MAD choosing the steps, 3 runs (5 to 20 atoms): 17 to 69 s each on 8 vCPUs (AMD EPYC, Intel Xeon).", "r²SCAN+rVV10 single point of a molecule in the DFT code, with a search for lower electronic states, 3 runs (5 to 20 atoms): 15 to 40 s each on 8 vCPUs (AMD EPYC).", "search for the step's paths with the learned potential PET-MAD and D3(BJ), 3 runs (131 atoms): 3,899 to 5,369 s each on 32 vCPUs (AMD EPYC).", "first guesses at the step's saddles with the learned potential PET-MAD and D3(BJ), 3 runs (131 atoms): 415 to 460 s each on 16 vCPUs (AMD EPYC).", "searches for saddles and their ends with a learned potential, and not DFT, 9 runs (131 atoms): 30 to 276 s each on one shared H100.", "turning groups about their bonds, with no energies, 3 runs: 2 to 3 s each on 4 vCPUs (Intel Xeon).", "checks of the proposed structures with the learned potential PET-MAD and D3(BJ), 3 runs (131 atoms): 388 to 605 s each on 8 vCPUs (AMD EPYC, Intel Xeon).", "r²SCAN+rVV10 search for saddles and their ends in the DFT code, with the learned potential PET-MAD choosing the steps, 3 runs (131 atoms): 370 to 666 s each on 32 vCPUs (AMD EPYC, Intel Xeon).", "rev-vdW-DF2 single point of a molecule in the DFT code, with a search for lower electronic states, 3 runs (5 to 20 atoms): 15 to 150 s each on 8 vCPUs (Intel Xeon).", "optB88-vdW single point of a molecule in the DFT code, with a search for lower electronic states, 3 runs (5 to 20 atoms): 11 to 40 s each on 8 vCPUs (AMD EPYC, Intel Xeon).", "HSE06-D3(BJ) single point of a molecule in the DFT code, with a search for lower electronic states (20 atoms): 12 s on one H100.", "ωB97M-V single point of a molecule in the DFT code, with a search for lower electronic states (20 atoms): 17 s on one H100.", "HSE06-D3(BJ) single point of a molecule in the DFT code, with a search for lower electronic states, 2 runs (5 to 12 atoms): 18 to 31 s each on 8 vCPUs (Intel Xeon).", "ωB97M-V single point of a molecule in the DFT code, with a search for lower electronic states, 2 runs (5 to 12 atoms): 30 to 56 s each on 8 vCPUs (AMD EPYC).", "rev-vdW-DF2 single point, with a search for lower electronic states, 3 runs (111 to 131 atoms): 29 to 48 s each on 16 vCPUs (AMD EPYC).", "optB88-vdW single point, with a search for lower electronic states, 3 runs (111 to 131 atoms): 35 to 95 s each on 16 vCPUs (AMD EPYC, Intel Xeon).", "HSE06-D3(BJ) single point, with a search for lower electronic states (111 atoms): 15 s on one H200.", "ωB97M-V single point, with a search for lower electronic states (111 atoms): 27 s on one H200.", "rev-vdW-DF2 single points on 4 structures in the DFT code, with a search for lower electronic states, 2 runs (131 atoms): 122 to 217 s each on 16 vCPUs (AMD EPYC, Intel Xeon).", "optB88-vdW single points on 4 structures in the DFT code, with a search for lower electronic states, 2 runs (131 atoms): 142 to 173 s each on 16 vCPUs (AMD EPYC).", "HSE06-D3(BJ) single points on 4 structures in the DFT code, with a search for lower electronic states, 2 runs (131 atoms): 665 to 1,848 s each on 16 vCPUs (AMD EPYC, Intel Xeon).", "ωB97M-V single points on 4 structures in the DFT code, with a search for lower electronic states, 2 runs (131 atoms): 2,165 to 2,324 s each on 16 vCPUs (AMD EPYC).", "HSE06-D3(BJ) single point, with a search for lower electronic states, 2 runs (131 atoms): 137 to 189 s each on 16 vCPUs (AMD EPYC).", "ωB97M-V single point, with a search for lower electronic states, 2 runs (131 atoms): 442 to 720 s each on 16 vCPUs (AMD EPYC, Intel Xeon).", "r²SCAN+rVV10 force constants by finite differences in the DFT code, 13 runs (111 to 131 atoms): 243 to 778 s each on 16 vCPUs (AMD EPYC, Intel Xeon).", "r²SCAN+rVV10 force constants by finite differences in the DFT code (20 atoms): 1,429 s on 8 vCPUs (Intel Xeon).", "r²SCAN+rVV10 search for saddles and their ends in the DFT code, with the learned potential PET-MAD choosing the steps, 2 runs (131 atoms): 633 to 745 s each on 16 vCPUs (AMD EPYC, Intel Xeon)."]}